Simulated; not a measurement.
{"formula": "C9H9ClCuN5", "space_group": "P-1", "property": "refractive index and optical absorption", "method": {"name": "r²SCAN+rVV10 by independent particles, moved to HSE06's gap, without excitons, local fields, phonons or spin–orbit coupling", "program": "dft", "known_error": "In our tests on 54 crystals with direct gaps over 1.2 eV, it missed the refractive index measured below the gap by 3% on average, while Abbe numbers were about a quarter too high, and absorption near the edge was often only half the measured."}, "notes": ["Local fields would lower the index and the absorption most for light polarised perpendicular to its chains.", "The onsets share the error of HSE06's gap. In our tests on 80 compounds of Cu or Ag, HSE06 missed the measured gap by 0.35 eV on average, and was usually too narrow.", "The remaining notes are on the crystal's structure and ground state.", "r²SCAN binds monovalent Cu in halides too weakly against divalent Cu and the metal, by 0.3 to 0.5 eV for each Cu atom in our tests against measurement. So it makes the real CuCl, CuBr and CuI unstable, and halides with less Cu too stable.", "r²SCAN+rVV10 puts Cu's and Ag's filled d levels too high, so such a compound's gap is typically 0.6 to 1.1 eV too narrow, and can close."], "structure": {"cell": {"a": 7.215, "b": 7.451, "c": 9.702, "alpha": 82.77, "beta": 77.56, "gamma": 85.23}, "sites": [["Cu", "2i", 0.1623, 0.3305, 0.3871], ["C", "2i", 0.0796, 0.1458, 0.6637], ["C", "2i", 0.1729, 0.8103, 0.9277], ["C", "2i", 0.1957, 0.1094, 0.5211], ["C", "2i", 0.1983, 0.5871, 0.1337], ["C", "2i", 0.2828, 0.7157, 0.0267], ["C", "2i", 0.3689, 0.184, 0.4628], ["C", "2i", 0.4379, 0.3307, 0.8752], ["C", "2i", 0.4665, 0.547, 0.2301], ["C", "2i", 0.47, 0.7555, 0.0213], ["N", "2i", 0.0135, 0.212, 0.064], ["N", "2i", 0.0663, 0.0949, 0.1627], ["N", "2i", 0.0864, 0.9933, 0.7736], ["N", "2i", 0.239, 0.9398, 0.8252], ["N", "2i", 0.2875, 0.5055, 0.2341], ["H", "2i", 0.0708, 0.8287, 0.3383], ["H", "2i", 0.0551, 0.5481, 0.1401], ["H", "2i", 0.1289, 0.2634, 0.6989], ["H", "2i", 0.1598, -0.0083, 0.479], ["H", "2i", 0.2918, 0.3047, 0.8781], ["H", "2i", 0.4291, 0.2726, 0.5204], ["H", "2i", 0.4666, 0.1264, 0.3758], ["H", "2i", 0.4583, 0.1483, 0.0625], ["H", "2i", 0.4648, 0.5222, 0.6877], ["Cl", "2i", 0.1501, 0.614, 0.596]], "relaxed_in": "r²SCAN+rVV10", "starting_structure": "a measured one from the Crystallography Open Database"}, "values": {"refractive_index_at_long_wavelengths": 1.81, "electronic_permittivity": 3.29, "refractive_index_at_589_nm": 1.86, "refractive_index_at_589_nm_by_polarisation": {"at 40° from b": 1.58, "at 24° from a": 1.92, "at 43° from c": 2.05}, "birefringence_at_long_wavelengths": 0.415, "birefringence_at_589_nm": 0.467, "abbe_number": 24, "onset_of_direct_absorption_at_1_per_μm_eV": 3.99, "onset_above_band_gap_eV": 0.2, "onset_of_direct_absorption_at_10_per_μm_eV": 4.81, "direct_absorption_at_589_nm_per_μm": 0, "efficiency_of_an_ideal_solar_cell_0.5_μm_thick_by_direct_absorption_percent": 0.0}, "ground_state": {"method": "r²SCAN+rVV10", "program": "dft", "energy_above_hull_meV_per_atom": 281, "magnetic_order": "none"}, "notes_on_the_results": {"notes": ["Every transition is moved up by 1.21 eV, which makes the least direct gap 3.81 eV, as in HSE06. That is also its band gap, to within 0.02 eV.", "The transition across r²SCAN+rVV10's least direct gap, at Γ, is forbidden or nearly so: its Kane energy 2|p|²/m is under 0.01 eV. The first transition at that point whose mean Kane energy is 1 eV or more lies 1.32 eV higher.", "Some polarisation reaches 1 per μm at 3.97 eV, and at 4.16 eV all of them do, a spread of 0.20 eV. The first polarisation lies at 39° from c and the last at 38° from b, 82° apart.", "Up to 11 eV, the mean ε₂, smoothed, has peaks of 4.4 at 5.3 eV, 3.7 at 5.9 eV, 2.6 at 7.1 eV and 3.0 at 7.8 eV.", "The remaining notes are on the crystal's structure and ground state.", "Its volume ends 6% smaller than in the measured structure from which it began. The calculation leaves out thermal and zero-point expansion."]}, "run_times": {"this_property": ["HSE06 single point with band energies (50 atoms, 24 k-points, bands at 4 k-points): 36 s on 32 vCPUs (AMD EPYC).", "r²SCAN+rVV10 single point with independent-particle optics, 2 runs (50 atoms, 40 k-points): 41 s (1 k-point for the optics, 71 empty bands) and 9.8 min (122 empty bands) on 16 vCPUs (AMD EPYC).", "Together these used 3.1 vCPU-hours."]}}